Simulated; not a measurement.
{"formula": "CaMn2As2", "space_group": "P-3m1", "property": "shifts of the vibrations at Γ with pressure", "method": {"name": "harmonic modes at Γ, from force constants by displacements in r²SCAN, in cells with 1% less and more volume, with the shape and atoms relaxed, in the same magnetic order", "program": "The DFT code, with our own scripts for the modes and their slopes", "known_error": "We haven't tested a magnet's slopes against measurement, but in 14 insulators without moments, half of 62 measured slopes, all under 10 cm⁻¹ per GPa, were met within 0.4."}, "notes": ["A Grüneisen parameter is −d ln ν/d ln V, and a slope is that times the frequency over the bulk modulus, both at zero pressure and 0 K.", "In our tests, two codes' Grüneisen parameters differed by up to 0.15 for lines above 170 cm⁻¹, and mostly by up to 0.4 for those from 90 to 150, and none under 90 was compared. For a line near 90 cm⁻¹ that pressure softens fast, they were −5.9 and −4.4.", "Polar modes are taken at their transverse frequencies.", "The remaining notes are on the crystal's structure and ground state.", "A non-collinear magnetic order, of which none was calculated, may be lower.", "r²SCAN can choose the wrong magnetic order, or give one to a crystal that really has none."], "caution": "The crystal's structure or ground state is in some doubt; see the notes after the results.", "structure": {"cell": {"a": 4.225, "c": 6.968}, "sites": [["Ca", "1a", 0, 0, 0], ["Mn", "2d", "1/3", "2/3", 0.3797], ["As", "2d", "1/3", "2/3", 0.7414]], "relaxed_in": "r²SCAN", "starting_structure": "a calculated one from the Materials Project"}, "values": {"highest_mode_slope_cm-1_per_GPa": 3.8, "highest_mode_gruneisen_parameter": 0.94, "least_gruneisen_parameter_of_modes_from_50_cm-1": 0.9, "modes": [{"frequency_cm-1": 100, "symmetry": "Eg", "allowed_in": "Raman", "gruneisen_parameter": 1.0, "slope_cm-1_per_GPa": 1.7, "kinetic_energy_and_motion": "As 59%, Mn 41%"}, {"frequency_cm-1": 153, "symmetry": "Eu", "allowed_in": "infrared", "gruneisen_parameter": 2.2, "slope_cm-1_per_GPa": 5.9, "kinetic_energy_and_motion": "Ca 81%, Mn 18%"}, {"frequency_cm-1": 163, "symmetry": "A1g", "allowed_in": "Raman", "gruneisen_parameter": 0.9, "slope_cm-1_per_GPa": 2.5, "kinetic_energy_and_motion": "As 56%, Mn 44%"}, {"frequency_cm-1": 195, "symmetry": "A2u", "allowed_in": "infrared", "gruneisen_parameter": 1.85, "slope_cm-1_per_GPa": 6.2, "kinetic_energy_and_motion": "Ca 81%, As 19%"}, {"frequency_cm-1": 206, "symmetry": "Eg", "allowed_in": "Raman", "gruneisen_parameter": 1.57, "slope_cm-1_per_GPa": 5.5, "kinetic_energy_and_motion": "Mn 59%, As 41%; stretches Mn–As"}, {"frequency_cm-1": 208, "symmetry": "A1g", "allowed_in": "Raman", "gruneisen_parameter": 1.26, "slope_cm-1_per_GPa": 4.5, "kinetic_energy_and_motion": "Mn 56%, As 44%; stretches Mn–As"}, {"frequency_cm-1": 217, "symmetry": "Eu", "allowed_in": "infrared", "gruneisen_parameter": 1.56, "slope_cm-1_per_GPa": 5.8, "kinetic_energy_and_motion": "As 49%, Mn 45%; stretches Mn–As"}, {"frequency_cm-1": 240, "symmetry": "A2u", "allowed_in": "infrared", "gruneisen_parameter": 0.94, "slope_cm-1_per_GPa": 3.8, "kinetic_energy_and_motion": "Mn 63%, As 31%; stretches Mn–As"}], "bulk_modulus_GPa": 58, "percent_change_of_axes_for_1_percent_of_volume": {"a": 0.32, "c": 0.37}}, "ground_state": {"method": "r²SCAN", "program": "dft", "energy_above_hull_meV_per_atom": 0, "magnetic_order": "antiferromagnetic"}, "notes_on_the_results": {"notes": ["A separate calculation of its harmonic spectrum, by frozen waves, found no imaginary mode at its own wavevectors.", "The remaining notes are on the crystal's structure and ground state.", "Learned potentials relaxed some other structures of this formula and put them higher, and DFT didn't calculate them, so one may still be lower.", "In rougher runs, whose k-points may differ, another magnetic order lies only 0.3 meV per Mn above the one that is given, and has a gap in r²SCAN that is about 0.6 eV wider.", "Without a U, the gap in r²SCAN of a compound with moments on an open d shell can be several times too narrow."]}, "run_times": {"this_property": ["r²SCAN relaxation in a fixed cell, 5 runs (5 atoms, 450 k-points, spin-polarised): from 7 s (1 step) to 19 s (4 steps) on 16 vCPUs (AMD EPYC), summing to 62 s.", "r²SCAN finite-difference Γ-point phonons with their ground state, 3 runs (5 atoms, 243 k-points, spin-polarised): 43 s to 1.7 min each on 16 vCPUs (Intel Xeon), summing to 3.6 min.", "Together these used 75 vCPU-minutes."]}}